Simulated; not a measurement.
{"formula": "MgHgO2", "space_group": "R-3m", "property": "lattice thermal conductivity", "of": {"temperature_K": 600}, "method": {"name": "the phonons' Boltzmann equation with three-phonon, four-phonon and isotope scattering, and wave-like tunnelling between branches, on forces from r²SCAN", "program": "The DFT code, phono3py 4.13 and FourPhonon 1.3, with our own scripts for the force constants", "known_error": "In our test of r²SCAN near 300 K on 7 crystals with such strongly damped phonons, it was typically a factor of 1.4 from the measured value, and mostly too low."}, "notes": ["The crystal is taken as perfectly ordered, and any mixing of its elements on one kind of site, as in a solid solution, would usually lower the conductivity, and greatly if their masses differ widely.", "The conductivity is a mean over directions, for the perfect lattice as it is at 0 K, whether or not that survives to this temperature.", "The force constants were fitted to the forces in 108 randomly displaced supercells, with Born charges found by perturbation theory with r²SCAN.", "The strongest bonds set the cubic forces' share, which says little of a loosely held atom.", "The carriers' medians are weighted by the heat that each mode carries, and that of the free path needn't be the product of the other two. These medians follow whichever modes still carry the heat, so more scattering can raise them.", "Branches are counted from the lowest at each wavevector.", "The phonons' mesh has 3,969 wavevectors, and a listed mode's share of the heat is that of all its equivalent wavevectors together. The modes nearest Γ also stand for the longer waves that the mesh misses, so their shares, and those of the lowest frequencies, depend on the mesh.", "Tunnelling between branches is in the conductivity, and is left out of the shares of the heat and of the medians.", "The grains' walls are taken to scatter every phonon. The values by axis within one grain have the bulk crystal's tunnelling.", "Wavevectors q are in the reciprocal axes of the conventional cell.", "The values leave out spin–orbit coupling.", "The remaining notes are on the crystal's structure and ground state.", "The gap in r²SCAN is typically 20 to 30% too narrow, by our tests.", "With spin–orbit coupling a gap in r²SCAN is usually too narrow, so it needn't be nearer the real one than the gap without."], "caution": "Some of these results are doubtful; see the notes after them.", "values": {"conductivity_W_per_m_K": 9.6, "conductivity_by_axis_W_per_m_K": {"a": 8.1, "b": 8.1, "c": 13}, "isotopically_pure_conductivity_W_per_m_K": 9.7, "conductivity_in_100_nm_grains_W_per_m_K": 7.6, "conductivity_by_axis_within_one_100_nm_grain_W_per_m_K": {"a": 6.9, "b": 6.9, "c": 8.9}, "frequency_below_which_heat_is_carried_in_100_nm_grains_cm-1": {"50%": 106, "90%": 273}, "percent_of_heat_by_the_lowest_three_branches_in_100_nm_grains": 53, "lattice_thermal_diffusivity_mm2_per_s": 3.3, "isochoric_heat_capacity_MJ_per_m3_K": 2.92, "heat_carriers": {"median_free_path_nm": 17, "median_speed_km_per_s": 3.9, "median_lifetime_ps": 5.7, "percent_of_heat_capacity_that_carries_half_the_heat": 3.8}, "frequency_below_which_heat_is_carried_cm-1": {"50%": 88, "90%": 253}, "percent_of_heat_by_frequency_cm-1": {"0 to 50": 27, "50 to 100": 29, "100 to 150": 14, "150 to 200": 11, "200 to 250": 9, "250 to 300": 5, "300 to 350": 3, "over 350": 3}, "percent_of_heat_by_branch": {"1": 12, "2": 22, "3": 26, "4": 20, "5": 14, "6": 2, "7 to 12": 5}, "modes_that_carry_the_most_heat": [{"branch": 3, "at": "q = (0, 1/21, 1/3)", "equivalent_wavevectors": 6, "frequency_cm-1": 45, "speed_km_per_s": 6.9, "lifetime_ps": 22, "percent_of_heat": 2.2}, {"branch": 3, "at": "q = (1/21, 0, 1/3)", "equivalent_wavevectors": 6, "frequency_cm-1": 46, "speed_km_per_s": 6.9, "lifetime_ps": 22, "percent_of_heat": 2.1}, {"branch": 2, "at": "q = (1/21, 2/21, 1/3)", "equivalent_wavevectors": 12, "frequency_cm-1": 42, "speed_km_per_s": 4.5, "lifetime_ps": 27, "percent_of_heat": 1.6}, {"branch": 2, "at": "q = (2/21, 1/21, 1/3)", "equivalent_wavevectors": 12, "frequency_cm-1": 43, "speed_km_per_s": 4.5, "lifetime_ps": 22, "percent_of_heat": 1.4}, {"branch": 3, "at": "q = (1/21, 1/21, 1/3)", "equivalent_wavevectors": 12, "frequency_cm-1": 49, "speed_km_per_s": 5.4, "lifetime_ps": 14, "percent_of_heat": 1.3}, {"branch": 3, "at": "q = (0, 0, 1/3)", "equivalent_wavevectors": 2, "frequency_cm-1": 45, "speed_km_per_s": 7.1, "lifetime_ps": 21, "percent_of_heat": 1.0}, {"branch": 2, "at": "q = (1/21, 1/7, 1/3)", "equivalent_wavevectors": 12, "frequency_cm-1": 46, "speed_km_per_s": 4.4, "lifetime_ps": 16, "percent_of_heat": 0.9}, {"branch": 3, "at": "q = (1/21, 0, 0)", "equivalent_wavevectors": 6, "frequency_cm-1": 25, "speed_km_per_s": 4.0, "lifetime_ps": 24, "percent_of_heat": 0.9}], "heat_capacity_weighted_anharmonic_linewidth_percent_of_frequency": 4.9, "cubic_forces_at_classical_thermal_displacements_percent_of_harmonic": 24, "four_phonon_percent_of_heat_carrying_phonons_scattering": 14, "tunnelling_percent_of_conductivity": 3}, "structure": {"cell": {"a": 3.199, "c": 18.042}, "sites": [["Mg", "3a", 0, 0, 0], ["Hg", "3b", 0, 0, 0.5], ["O", "6c", 0, 0, 0.3905]], "relaxed_in": "r²SCAN", "starting_structure": "a calculated one, made by putting other elements into a structure from the Materials Project or the Crystallography Open Database and relaxing it with the learned potential PET-OMat"}, "ground_state": {"method": "r²SCAN", "program": "dft", "energy_above_hull_meV_per_atom": 0, "magnetic_order": "none"}, "notes_on_the_results": {"notes": ["The conductivity would be 19% higher without four-phonon scattering, and 4% lower in the relaxation-time approximation.", "Our own correction for the longest sound waves, which phono3py's mesh samples poorly, gives 4% of the conductivity.", "Tunnelling isn't calculated again for the mean values without four-phonon scattering, with one isotope of each element and in grains, but is held at 0.29 W/(m K).", "By the fitted force constants, the lowest optical mode at Γ is 135 cm⁻¹, moving the atoms mostly perpendicular to c, with 46% of its kinetic energy on Mg, 33% on O and 22% on Hg; and the lowest mode of the waves that double the cell, at q = (0, 0, 3/2), is 36 cm⁻¹, moving the atoms mostly perpendicular to c, with 57% of its kinetic energy on O and 43% on Mg. Under 40 cm⁻¹ the fit can be off by tens of cm⁻¹, and can hide a weak instability. But a separate calculation by frozen waves gave 22 cm⁻¹ for the lowest mode of the waves that double the cell. So at least one of the two calculations is off there, and the conductivity may be too.", "At 600 K its phonons are strongly damped. Heat then also shifts their frequencies, which is left out, and can change the value by a third or more.", "In its harmonic spectrum, by frozen waves, a mode at Γ or on the zone's boundary is too soft, beside the calculation's noise, to be sure of its frequency or that it's real."]}, "run_times": {"this_property": ["Drawing of randomly displaced supercells: 1 s on 4 vCPUs (Intel Xeon).", "r²SCAN single point, 110 runs: from 5 s (16 atoms, 2×2×2 k-mesh) to 23 s (32 atoms, 18 k-points) on 4 vCPUs (AMD EPYC), summing to 19 min.", "r²SCAN single point, 2 runs (32 atoms, 24 k-points): 10 to 11 s each on 16 vCPUs (AMD EPYC).", "r²SCAN DFPT permittivity and Born charges with their ground state (4 atoms, 338 k-points, further k-points of its own for the field's response): 3 s on one H100 GPU.", "phono3py and FourPhonon, phonon Boltzmann transport with three-phonon scattering and randomly sampled four-phonon processes, after a fit of force constants to given forces (4 atoms, 3,969 three-phonon q-points): 2.9 min on 16 vCPUs (AMD EPYC).", "Together these used 2.1 vCPU-hours and 3 s of an H100."]}}